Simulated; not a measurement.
{"formula": "SrAg5Al7", "space_group": "Imm2", "property": "plasma frequency and Fermi velocity", "method": {"name": "r²SCAN", "program": "The DFT code and BoltzTraP2 26.3.1", "known_error": "In our tests on 28 metals, its plasma frequencies missed the measured ones by 13% in the median and were mostly too high, most of all in the magnets Fe and FeSn, at 1.7 and 2.6 times the measured."}, "notes": ["BoltzTraP2 interpolated the bands from 390 irreducible k-points. The sums over the Fermi surface are at 300 K, without spin–orbit coupling. The plasma frequency is Drude's, unscreened. All electrons are taken to have one mean free path λ, which isn't calculated. Correlations that make electrons heavier are left out."], "structure": {"cell": {"a": 5.511, "b": 9.302, "c": 9.183}, "sites": [["Sr", "2a", 0, 0, 0], ["Ag", "2b", 0, 0.5, 0.2895], ["Ag", "8e", 0.2485, 0.2575, 0.7479], ["Al", "2a", 0, 0, 0.3572], ["Al", "2a", 0, 0, 0.6448], ["Al", "2b", 0, 0.5, 0.7354], ["Al", "4d", 0, 0.2742, 0.4965], ["Al", "4d", 0, 0.3564, 0.0083]], "relaxed_in": "r²SCAN", "starting_structure": "a calculated one from the Alexandria database"}, "values": {"plasma_frequency_eV": 4.73, "rms_fermi_velocity_1e5_m_per_s": 8.32, "resistivity_times_mean_free_path_1e-16_ohm_m2": 18.9, "lowest_plasma_frequency_eV": 4.44, "highest_plasma_frequency_eV": 5.15, "resistivity_times_mean_free_path_along_best_axis_1e-16_ohm_m2": 16.3, "resistivity_times_mean_free_path_along_worst_axis_1e-16_ohm_m2": 21.5}, "ground_state": {"method": "r²SCAN", "program": "dft", "energy_above_hull_meV_per_atom": 11, "magnetic_order": "none"}, "notes_on_the_results": {"notes": ["The plasma frequency is 5.15 eV along a, 4.56 along b and 4.44 along c, with a root mean square of 4.73. On their own k-mesh, these sums have 0.22 states per eV and atom at the Fermi level.", "The resistivity times λ is 16.3 × 10⁻¹⁶ Ω m² along a, 19.7 along b and 21.5 along c, with a harmonic mean of 18.9."]}, "run_times": {"this_property": ["r²SCAN single point with band energies, 5 runs (13 atoms, 180 k-points): from 16 s (bands at 59 k-points) to 36 s (bands at 320 k-points) on 16 vCPUs (AMD EPYC), summing to 2.1 min.", "BoltzTraP2, band interpolation and Boltzmann transport, 3 runs (13 atoms, 5 bands): from 7 s (59 irreducible k-points) to 9 s (390 irreducible k-points) on 4 vCPUs (AMD EPYC), summing to 24 s.", "Together these used 35 vCPU-minutes."]}}